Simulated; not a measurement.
{"formula": "La2Ni6ZnGe", "space_group": "C2/m", "property": "orbital make-up of the electronic states", "method": {"name": "r²SCAN, with Löwdin's projections of the states", "program": "our DFT code", "known_error": "In our tests on 61 crystals, our DFT code and VASP agreed within 0.05 eV on a centre and 1 point on a share nine times in ten, but another choice of orbitals often changes a share by 10 to 60% of itself, and typically moves a centre by 0.1 eV, or by 0.3 for an early metal's d and 0.7 for a metal's p."}, "notes": ["Our DFT code projects the states on free atoms' orbitals, made orthogonal by Löwdin's method, and our own script averages over energy, so counts and shares are approximate.", "A shell's centre is the mean energy of the middle 80% of its filled states, over all its element's atoms, and its marks are the means around their 10% and 90% points. Its count includes its share of the bonds, so a formally empty shell has one too.", "In our tests against measurement (in arXiv:1505.05245 and arXiv:2007.11150), r²SCAN put the d states of Zn and Cd 1.6 to 3.2 eV too high.", "Energies are from the Fermi level, and states are counted down to −12 eV, or −17 for La 5d, Zn 3d, Ge 4s and Ge 4p. A shell may have gaps between its marks, so its centre is a mean and needn't be a level. Weight in a distant band can pull a mark far out, and the centre too.", "Densities of states are of both spins, and are converged to about 5%, except beside narrow peaks and in dips. Those at the Fermi level are averaged over about 0.1 eV, so beside a steep edge they take in its tail.", "The rest of the states lies in shells that aren't named, such as most elements' outer s, or in no orbital, as between the atoms. Most metals' empty p shells aren't projected on, so their neighbours' counts and shares take in part of that weight.", "The d shell of La is wide enough to take in part of the neighbours' states, so its weight in the filled states and at the Fermi level can be too high.", "The f shell of La is empty in the free atom, so its count is mixed in from other states, and its weight in the filled states and at the Fermi level depends much on the projection."], "structure": {"cell": {"a": 11.525, "b": 4.948, "c": 8.064, "beta": 133.44}, "sites": [["La", "4i", 0.2545, 0, 0.8036], ["Ni", "4i", 0.2482, 0, 0.4139], ["Ni", "8j", 0.0216, 0.2447, 0.2786], ["Zn", "2a", 0, 0, 0], ["Ge", "2d", 0, 0.5, 0.5]], "relaxed_in": "r²SCAN", "starting_structure": "a calculated one from the Alexandria database"}, "values": {"filled_shells": {"La 5d": {"electrons_per_atom": 2.3, "centre_eV": -2.63, "lower_mark_eV": -5.7, "upper_mark_eV": -0.7}, "La 4f": {"electrons_per_atom": 0.2, "centre_eV": -1.78, "lower_mark_eV": -3.9, "upper_mark_eV": -0.5}, "Ni 3d": {"electrons_per_atom": 8.9, "centre_eV": -1.97, "lower_mark_eV": -3.4, "upper_mark_eV": -0.9}, "Zn 3d": {"electrons_per_atom": 9.9, "centre_eV": -7.44, "lower_mark_eV": -7.6, "upper_mark_eV": -7.2}, "Ge 4s": {"electrons_per_atom": 1.4, "centre_eV": -9.51, "lower_mark_eV": -10.1, "upper_mark_eV": -4.4}, "Ge 4p": {"electrons_per_atom": 3.2, "centre_eV": -3.63, "lower_mark_eV": -5.9, "upper_mark_eV": -1.0}}, "states_at_the_fermi_level_per_eV_per_atom": 0.62, "mean_states_per_eV_per_atom_in_ranges_from_the_fermi_level": {"−1.5 to 0 eV": 1.53, "−0.3 to 0 eV": 0.48, "0 to 0.3 eV": 0.68, "0 to 1.5 eV": 0.71}, "shares_at_the_fermi_level_percent": {"Ni 3d": 52, "La 5d": 17, "Ge 4p": 10, "La 4f": 2, "Ge 4s": 1, "the rest": 18}, "states_at_the_fermi_level_per_eV_per_atom_of_its_element": {"La 5d": 0.51, "La 4f": 0.057, "Ni 3d": 0.54, "Zn 3d": 0.017, "Ge 4s": 0.045, "Ge 4p": 0.62}}, "ground_state": {"method": "r²SCAN", "program": "our DFT code", "energy_above_hull_meV_per_atom": 74, "magnetic_order": "none"}, "notes_on_the_results": {"notes": ["Within 1.5 eV of the Fermi level the density of states, per eV and atom and averaged over about 0.1 eV, is highest (3.27) at −1.30 eV. It stays above half of that from −2.23 to −0.88 eV, which reaches beyond those 1.5 eV. Within 1.5 eV of the Fermi level it is lowest (0.45) at −0.30 eV."]}, "run_times": {"this_property": ["Our DFT code, r²SCAN single point with density of states (10 atoms, 8×8×8 k-mesh, 16×16×16 k-mesh for the density of states): 65 s on 16 vCPUs (AMD EPYC)."]}}